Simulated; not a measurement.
{"fragment": "RhH(PF3)4", "formula": "RhP4HF12", "face": "Rh(111)", "about": "Part of a network of reactions for the thermal atomic layer deposition of Rh on itself. The slab was cut from the crystal at rev-vdW-DF2's lattice (a = 3.811 Å), and is 6.6 Å thick, with its lowest 50% of atoms held. In rev-vdW-DF2's tests of this slab with Cl, CO and an adatom, a finer k-mesh than the energies' moved an energy of adsorption by up to 0.01 eV (0.6%), a wider cell (where the site was the same) by 0.04 eV (2.1%), and more held layers by 0.06 eV (3.0%), where the percentages are of those energies' mean size. The clean slab has no moment in rev-vdW-DF2, but r²SCAN+rVV10 has a magnetic state that is 3 meV an atom lower, which isn't used.", "method": "Plane-wave PAW DFT. rev-vdW-DF2 made the structures and vibrations, from starts that learned potentials proposed, and r²SCAN+rVV10, optB88-vdW and RPBE are single points on those structures. optB88-vdW is close kin to rev-vdW-DF2, so their agreement shows little, and RPBE has no dispersion, so it binds large fragments too weakly. A star marks what is adsorbed. Each fragment is alone in its cell on a clean face, where a film that grows is crowded and rough. Energies are electronic, with no zero-point energy unless they say so. The slab is Rh100, with its lowest 50 atoms held, in a cell of 1.57 nm² by 27.5 Å, with a dipole correction. Its k-mesh is 2×2 shifted for structures and 3×3 for energies, which are extrapolated from a Gaussian smearing of 0.2 eV. Each energy had a search for lower electronic states. rev-vdW-DF2's also tested for a magnet, and the other methods have spin only where it found one. Free molecules and solids were relaxed in rev-vdW-DF2 too, in cells and meshes of their own, and each method has one cutoff for them and the slab. Atoms count as bonded within 1.22 times the sum of their covalent radii plus 0.1 Å, and hollows of different stacking aren't told apart. Wavenumbers are with the slab held still, so by the reduced mass the stretch of a bond to one of its atoms is too low, by up to about half where that atom is much the lighter.", "search": "The learned potential PET-MAD relaxed 112 starts, which were made by bringing the free molecule down onto the face, so a form that lies behind a barrier isn't among them. It then tried 96 changes to the lowest. Another learned potential relaxed 144 more starts. DFT relaxed 2 of the proposed structures. Its metal stayed off the slab. ", "known_errors": ["Against 9 binding energies of H, O and small molecules on Ru, Rh and Ir, derived from measurements, the mean absolute error was 0.33 eV (29% of the mean size) in rev-vdW-DF2, 0.49 (43%) in r²SCAN+rVV10, 0.33 (29%) in optB88-vdW and 0.29 (25%) in RPBE. In rev-vdW-DF2, all of them were too strong. RPBE's error is mostly that of NH₃ and two alkanes, which it binds too weakly or not at all. In rev-vdW-DF2, 7 differences between them of over 0.2 eV (0.61 on average) were 25% off, and 100% had the right sign. So rev-vdW-DF2 missed our pass mark (0.2 eV and 25%, with differences under 50% off and 85% right in sign). Trends between faces are barely tested. No measured case had a halogen, a precursor or a large ligand, or was on Mo or a compound.", "In all 26 whole reactions that were checked against tabulated enthalpies (of metal halides, carbonyls and RuO₄), all four methods put the way from the gaseous precursor to the film too far uphill, by a mean 1.6 to 1.9 eV a molecule (47% to 57% of the mean size). Their spread doesn't show this error, and how it's shared among the steps is unknown.", "A random 75 early fragments were searched again, about three times as hard and from another seed. In rev-vdW-DF2 that found a state over 0.1 eV lower (3% of a mean formation energy) in 6 of them, by at most 0.8 eV. The larger ones among them had had about 50 to 65 starts on PET-MAD, where later ones have 112."], "first_starts_that_became_something_else_on_PET-MAD": {"Rh(PF3)4* + H*": 3, "RhH(PF3)3* + PF3*": 1}, "formation_energy_eV": {"reaction": "Rh(solid) + 12 HF(g) + 4 PH3(g) → RhH(PF3)4* + 11.5 H2(g)", "r²SCAN+rVV10": -10.58, "optB88-vdW": -9.32, "RPBE": -4.17, "signs": "agree"}, "in_rev-vdW-DF2": {"bonded": "Rh to 3 Rh; P to 1 Rh (×3); H to 3 Rh", "bonds_to_the_slab_Å": {"Rh1–Rh(s)": [2.9, 2.9, 2.9], "P7–Rh(s)": [2.44], "P11–Rh(s)": [2.44], "P15–Rh(s)": [2.44], "H18–Rh(s)": [1.77, 1.77, 1.77]}, "own_bonds_Å": {"Rh1–P3": 2.26, "F2–P3": 1.56, "P3–F4": 1.56, "P3–F5": 1.56, "Rh1–P7": 2.37, "F6–P7": 1.62, "P7–F8": 1.62, "P7–F9": 1.63, "Rh1–P11": 2.38, "F10–P11": 1.63, "P11–F12": 1.62, "P11–F13": 1.62, "Rh1–P15": 2.37, "F14–P15": 1.62, "P15–F16": 1.62, "P15–F17": 1.63, "Rh1–H18": 1.84}, "bader_charge_e": -0.61, "bader_charges_e": {"Rh1": -0.06, "F2": -0.78, "P3": 2.56, "F4": -0.78, "F5": -0.78, "F6": -0.8, "P7": 2.18, "F8": -0.78, "F9": -0.79, "F10": -0.79, "P11": 2.18, "F12": -0.8, "F13": -0.78, "F14": -0.78, "P15": 2.18, "F16": -0.8, "F17": -0.79}, "work_function_eV": {"clean": 5.42, "with_it": 5.76}, "d_band_centre_of_the_bonded_atoms_when_clean_eV": -1.77, "largest_move_of_a_slab_atom_Å": 0.28, "wavenumbers_cm-1": "4 33 35 42 42 47 55 56 87 87 88 126 126 142 148 164 165 172 173 182 182 187 191 192 240 240 275 289 290 304 371 372 407 408 408 483 491 491 505 642 645 662 697 697 698 702 703 722 852 873 873 1082 1215 1230", "poses_and_their_eV_above_it_on_the_structures_mesh": [["Rh to 3 Rh; P to 1 Rh (×3); H to 3 Rh", 0.0], ["H to 1 Rh", 0.4]], "structure_Å": "Rh1 0.00 0.00 2.59; F2 -1.21 -0.66 5.60; P3 -0.01 0.00 4.86; F4 0.02 1.37 5.61; F5 1.17 -0.70 5.61; F6 2.30 2.78 2.51; P7 2.06 1.18 2.59; F8 2.28 1.26 4.20; F9 3.59 0.64 2.46; F10 -2.37 2.79 2.45; P11 -2.05 1.19 2.58; F12 -3.56 0.59 2.50; F13 -2.23 1.35 4.19; F14 -0.04 -2.60 4.20; P15 -0.02 -2.37 2.59; F16 1.24 -3.40 2.49; F17 -1.26 -3.41 2.47; H18 0.01 0.00 0.75; Rh(s) 1.47 0.85 0.24; Rh(s) 0.00 -1.70 0.24; Rh(s) -1.47 0.85 0.24"}, "run_times": ["a search for a fragment's poses with the learned potential PET-MAD (118 atoms): 1,886 s on 16 vCPUs (AMD EPYC).", "relaxations with a learned potential, and not DFT (118 atoms): 28 s on one shared H100.", "rev-vdW-DF2 relaxation of a slab, 4 runs (100 to 118 atoms): 59 to 678 s each on 16 vCPUs (AMD EPYC, Intel Xeon).", "rev-vdW-DF2 single point on a slab, with a search for lower electronic states, 3 runs (100 to 118 atoms): 39 to 1,656 s each on 16 vCPUs (AMD EPYC).", "r²SCAN+rVV10 single point on a slab, with a search for lower electronic states, 2 runs (100 to 118 atoms): 298 to 625 s each on 16 vCPUs (AMD EPYC, Intel Xeon).", "optB88-vdW single point on a slab, with a search for lower electronic states, 2 runs (100 to 118 atoms): 86 to 166 s each on 16 vCPUs (AMD EPYC).", "RPBE single point on a slab, with a search for lower electronic states, 2 runs (100 to 118 atoms): 68 to 137 s each on 16 vCPUs (AMD EPYC).", "rev-vdW-DF2 force constants of an adsorbate by finite differences in the DFT code, 3 runs (118 atoms): 1,700 to 2,250 s each on 16 vCPUs (AMD EPYC)."]}